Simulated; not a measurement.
{"formula": "C20H14N4O4", "space_group": "P-1", "property": "electric field gradients and quadrupole couplings", "method": {"name": "r²SCAN+rVV10", "program": "dft", "known_error": "In our tests on 74 crystals, 83 quadrupole couplings of various elements lay typically 10% from the measured ones, and within 25% four times in five, though small ones can be far off."}, "notes": ["The gradients are for atoms at rest. Vzz is the tensor's principal value of largest size. A coupling is the size of eQVzz/h, for the isotope's tabulated quadrupole moment Q (Stone, IAEA, INDC(NDS)-0833, 2021). A site's number counts its element's sites in the structure's order.", "Our tests had no ²H, and no ¹⁴N in a molecule. Where water or a CH₃, NH₃ or NH₄ group turns, a measured coupling is an average, and can be far smaller."], "caution": "Some of these results are doubtful; see the notes after them.", "structure": {"cell": {"a": 6.827, "b": 7.191, "c": 8.811, "alpha": 73.18, "beta": 83.56, "gamma": 90.08}, "sites": [["C", "2i", 0.0297, 0.4008, 0.3842], ["C", "2i", 0.1434, 0.4983, 0.6009], ["C", "2i", 0.1404, 0.1475, 0.2898], ["C", "2i", 0.1739, 0.4014, 0.486], ["C", "2i", 0.1896, 0.1622, 0.0021], ["C", "2i", 0.1919, 0.0576, 0.1632], ["C", "2i", 0.2454, 0.0742, 0.8849], ["C", "2i", 0.2485, 0.864, 0.2045], ["C", "2i", 0.302, 0.8818, 0.9295], ["C", "2i", 0.3024, 0.7735, 0.088], ["H", "2i", 0.1466, 0.3124, 0.9714], ["H", "2i", 0.1767, 0.0667, 0.409], ["H", "2i", 0.2551, 0.5026, 0.6783], ["H", "2i", 0.2475, 0.1512, 0.7598], ["H", "2i", 0.2512, 0.7852, 0.3294], ["H", "2i", 0.3118, 0.3301, 0.4704], ["H", "2i", 0.3477, 0.6245, 0.1172], ["O", "2i", 0.3805, 0.894, 0.6645], ["O", "2i", 0.4198, 0.6238, 0.8451], ["N", "2i", 0.0571, 0.3114, 0.2633], ["N", "2i", 0.3707, 0.7938, 0.8044]], "relaxed_in": "r²SCAN+rVV10", "starting_structure": "a measured one from the Crystallography Open Database"}, "values": {"sites": {"C1": {"Vzz_1e21_V_per_m2": -2.46, "asymmetry": 0.8}, "C2": {"Vzz_1e21_V_per_m2": 2.91, "asymmetry": 0.13}, "C3": {"Vzz_1e21_V_per_m2": 3.43, "asymmetry": 0.14}, "C4": {"Vzz_1e21_V_per_m2": 2.64, "asymmetry": 0.2}, "C5": {"Vzz_1e21_V_per_m2": 3.18, "asymmetry": 0.15}, "C6": {"Vzz_1e21_V_per_m2": 3.13, "asymmetry": 0.23}, "C7": {"Vzz_1e21_V_per_m2": 3.3, "asymmetry": 0.28}, "C8": {"Vzz_1e21_V_per_m2": 3.11, "asymmetry": 0.04}, "C9": {"Vzz_1e21_V_per_m2": -3.14, "asymmetry": 0.6}, "C10": {"Vzz_1e21_V_per_m2": 3.47, "asymmetry": 0.28}, "H1": {"Vzz_1e21_V_per_m2": 2.81, "asymmetry": 0.05, "isotope": "2H", "quadrupole_coupling_size_MHz": 0.194, "highest_NQR_line_MHz": 0.148}, "H2": {"Vzz_1e21_V_per_m2": 2.55, "asymmetry": 0.07, "isotope": "2H", "quadrupole_coupling_size_MHz": 0.176, "highest_NQR_line_MHz": 0.135}, "H3": {"Vzz_1e21_V_per_m2": 2.78, "asymmetry": 0.06, "isotope": "2H", "quadrupole_coupling_size_MHz": 0.192, "highest_NQR_line_MHz": 0.147}, "H4": {"Vzz_1e21_V_per_m2": 2.89, "asymmetry": 0.04, "isotope": "2H", "quadrupole_coupling_size_MHz": 0.199, "highest_NQR_line_MHz": 0.151}, "H5": {"Vzz_1e21_V_per_m2": 2.81, "asymmetry": 0.07, "isotope": "2H", "quadrupole_coupling_size_MHz": 0.194, "highest_NQR_line_MHz": 0.149}, "H6": {"Vzz_1e21_V_per_m2": 2.79, "asymmetry": 0.08, "isotope": "2H", "quadrupole_coupling_size_MHz": 0.193, "highest_NQR_line_MHz": 0.148}, "H7": {"Vzz_1e21_V_per_m2": 2.81, "asymmetry": 0.04, "isotope": "2H", "quadrupole_coupling_size_MHz": 0.194, "highest_NQR_line_MHz": 0.148}, "O1": {"Vzz_1e21_V_per_m2": -22.2, "asymmetry": 0.66, "isotope": "17O", "quadrupole_coupling_size_MHz": 13.8, "highest_NQR_line_MHz": 3.86}, "O2": {"Vzz_1e21_V_per_m2": -22.2, "asymmetry": 0.67, "isotope": "17O", "quadrupole_coupling_size_MHz": 13.8, "highest_NQR_line_MHz": 3.84}, "N1": {"Vzz_1e21_V_per_m2": -9.16, "asymmetry": 0.28, "Vzz_axis": "at 54° to its shortest bond (to C)", "isotope": "14N", "quadrupole_coupling_size_MHz": 4.53, "highest_NQR_line_MHz": 3.72}, "N2": {"Vzz_1e21_V_per_m2": -2.44, "asymmetry": 0.09, "Vzz_axis": "at 61° to its shortest bond (to O)", "isotope": "14N", "quadrupole_coupling_size_MHz": 1.21, "highest_NQR_line_MHz": 0.933}}}, "ground_state": {"method": "r²SCAN+rVV10", "program": "dft", "energy_above_hull_meV_per_atom": 394, "magnetic_order": "none"}, "notes_on_the_results": {"notes": ["By Löwdin's projections, N1's p orbital along the axis of Vzz holds 1.60 electrons, and the two across it 1.14 each on average; N2's p orbital along the axis of Vzz holds 1.13 electrons, and the two across it 1.06 each on average. These counts move charge from anions to cations, so they compare only between sites with like neighbours, and to about 0.03 electron. In our tests such counts followed large changes of a gradient, but not always those of about 10%.", "Where the asymmetry is near 1, Vzz's sign and axis say little.", "The remaining notes are on the crystal's structure and ground state.", "In our tests on crystals of molecules, so narrow a gap in r²SCAN+rVV10 was typically 25 to 40% narrower than HSE06's, which may itself be too narrow."]}, "run_times": {"this_property": ["r²SCAN+rVV10 single point with electric field gradients (42 atoms, 120 k-points): 26 s on 16 vCPUs (Intel Xeon).", "r²SCAN+rVV10 single point (42 atoms, 120 k-points): 22 s on 16 vCPUs (Intel Xeon).", "Together these used 13 vCPU-minutes."]}}